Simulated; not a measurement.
{"formula": "SrMg2VF8", "space_group": "Cmmm", "property": "magnetocrystalline anisotropy and orbital moments", "method": {"name": "r²SCAN with spin–orbit coupling, in the projected form, by second variation", "program": "dft", "known_error": "On insulators with first-row d³ or high-spin d⁵ ions in our tests, it missed the measured anisotropy by up to 0.35 meV per magnetic atom. On eight of those in the DFT code, second variation missed by up to 0.13 meV, which was half of that crystal's measured value, and gave the wrong sign for one with a tiny anisotropy. r²SCAN has no unique form for spins that can tilt. On 60 random magnets with small cells, in the DFT code but with older PAW data and coarser k-meshes, the spin–orbit part in its multicollinear form, which we trust less, differed from the projected form's by a median of 21%, and had the other sign for 6. In the projected form, second variation came within 10% of self-consistent runs for 56 of the 58 of those that had both."}, "notes": ["These values belong to the calculated collinear order, which may well not be the real one, and another order would have others.", "The anisotropy is for 0 K, and includes the dipolar energy. We haven't tested the orbital moments against measurements.", "The remaining notes are on the crystal's structure and ground state.", "In our tests on five chlorides and bromides, the gap in r²SCAN with a U was up to 1.5 eV too narrow. We have tested no fluoride, whose gap may be several eV too narrow.", "r²SCAN+U can choose the wrong magnetic order, or give one to a crystal that really has none."], "caution": "Some of these results are doubtful; see the notes after them.", "values": {"anisotropy_constant_MJ_per_m3": 0.021, "anisotropy_energy_meV_per_magnetic_atom": 0.021, "easy_axis": "c", "hard_axis": "a", "direction_is_clear_of_the_known_error": false, "spin_magnetisation_T": 0.22, "orbital_moments_μB": {"spins along c": {"V": -0.028}, "spins along b": {"V": -0.024}}}, "structure": {"cell": {"a": 6.919, "b": 7.05, "c": 6.487}, "sites": [["Sr", "2a", 0, 0, 0], ["Mg", "4l", 0, 0.5, 0.2615], ["V", "2d", 0, 0, 0.5], ["F", "4i", 0, 0.3318, 0], ["F", "4j", 0, 0.3058, 0.5], ["F", "8o", 0.2186, 0, 0.28]], "relaxed_in": "r²SCAN+U (U = 1 eV on V)", "starting_structure": "a calculated one from the Alexandria database"}, "ground_state": {"method": "r²SCAN+U", "program": "dft", "energy_above_hull_meV_per_atom": 86, "magnetic_order": "ferromagnetic", "kind_of_order_is_decided_in_this_method": false}, "notes_on_the_results": {"notes": ["Spin–orbit coupling is added to the collinear state by second variation. In r²SCAN the spin moments within atomic spheres are V 2.26 μB. This calculation leaves out the U, so its moments and gap differ from the ground state's. Without spin–orbit coupling, and on a rough k-mesh, the gap is about 2.3 eV.", "The easiest direction comes out as c. Spins along b cost 0.0211 meV per magnetic atom more, and along a, the hardest, 0.0256. The barrier between the first two is K = 0.0214 MJ/m³. K is less than semilocal functionals usually miss by in an insulator, so which direction is easier isn't settled.", "In meV per magnetic atom, the energy along b less that along c is made of +0.0256 from spin–orbit coupling in second variation and −0.0044 from the dipolar fields between the atoms (without a sample's shape). Half the change in each element's spin–orbit energy is Sr +0.0008, Mg +0.0000, V +0.0262, F −0.0014. That splits what two elements cause together equally between them, and would add up to the first part if second order were exact.", "Orbital moments are means over a site's atoms, projected on orthogonalised (Löwdin) atomic orbitals, in second variation, and positive where parallel to the atom's spin.", "The anisotropy field 2|K|/M would be 0.244 T and the hardness 0.74, but no field, magnetic hardness or energy product is given as a value, since K's sign isn't settled.", "The dipolar part is summed over the spin density of the run without spin–orbit coupling. It leaves out each atom's field on itself, taking an atom to be all the points that lie nearest to it. With touching spheres as the atoms, it would be −0.0035 meV per magnetic atom, in place of −0.0044.", "In its projected form, r²SCAN sees the spin density only along the direction that is being tested, so a tilt of the spins away from that direction has no exchange field.", "The finest k-mesh has 512 points, with a smearing of 0.05 eV. The directions are compared by their free energies at that smearing. The PAW data and the cutoff, of 627 eV, are the defaults of the DFT code.", "The remaining notes are on the crystal's structure and ground state.", "The magnetic order is undecided, since the lowest states are too close to rank with confidence.", "The gap depends on the order: in r²SCAN+U and on the same k-points, another state, with opposed spins and no net moment, has a gap that is 0.09 eV wider."]}, "run_times": {"this_property": ["r²SCAN single point (12 atoms, 64 k-points, spin-polarised): 14 s on 4 vCPUs (Intel Xeon).", "NumPy and SciPy, dipolar sum over the spin density: 10 s on 4 vCPUs (Intel Xeon).", "r²SCAN single point with force-theorem magnetic anisotropy, continued from the converged state, 2 runs (12 atoms, 64 k-points, spin-polarised): 38 s and 1.7 min (512-point k-mesh for the non-self-consistent bands) on 4 vCPUs (Intel Xeon).", "Together these used 11 vCPU-minutes."]}}